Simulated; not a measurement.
{"formula": "TaNi2B4", "space_group": "Immm", "property": "orbital make-up of the electronic states", "method": {"name": "r²SCAN, with Löwdin's projections of the states", "program": "our DFT code", "known_error": "In our tests on 61 crystals, our DFT code and VASP agreed within 0.05 eV on a centre and 1 point on a share nine times in ten, but another choice of orbitals often changes a share by 10 to 60% of itself, and typically moves a centre by 0.1 eV, or by 0.3 for an early metal's d and 0.7 for a metal's p."}, "notes": ["Our DFT code projects the states on free atoms' orbitals, made orthogonal by Löwdin's method, and our own script averages over energy, so counts and shares are approximate.", "A shell's centre is the mean energy of the middle 80% of its filled states, over all its element's atoms, and its marks are the means around their 10% and 90% points. Its count includes its share of the bonds, so a formally empty shell has one too.", "Energies are from the Fermi level, and states are counted down to −12 eV, or −17 for Ta 5d and B 2p. A shell may have gaps between its marks, so its centre is a mean and needn't be a level. Weight in a distant band can pull a mark far out, and the centre too.", "Densities of states are of both spins, and are converged to about 5%, except beside narrow peaks and in dips. Those at the Fermi level are averaged over about 0.1 eV, so beside a steep edge they take in its tail.", "The rest of the states lies in shells that aren't named, such as most elements' outer s, or in no orbital, as between the atoms. Most metals' empty p shells aren't projected on, so their neighbours' counts and shares take in part of that weight.", "These states are calculated without spin–orbit coupling, which would split Ta 5d."], "values": {"filled_shells": {"Ta 5d": {"electrons_per_atom": 4.0, "centre_eV": -4.9, "lower_mark_eV": -10.6, "upper_mark_eV": -1.1}, "Ni 3d": {"electrons_per_atom": 8.7, "centre_eV": -2.81, "lower_mark_eV": -5.0, "upper_mark_eV": -1.2}, "B 2p": {"electrons_per_atom": 2.6, "centre_eV": -5.89, "lower_mark_eV": -10.5, "upper_mark_eV": -2.4}}, "states_at_the_fermi_level_per_eV_per_atom": 0.38, "mean_states_per_eV_per_atom_in_ranges_from_the_fermi_level": {"−1.5 to 0 eV": 0.32, "−0.3 to 0 eV": 0.4, "0 to 0.3 eV": 0.34, "0 to 1.5 eV": 0.29}, "shares_at_the_fermi_level_percent": {"Ni 3d": 55, "B 2p": 27, "Ta 5d": 12, "the rest": 6}, "states_at_the_fermi_level_per_eV_per_atom_of_its_element": {"Ta 5d": 0.33, "Ni 3d": 0.73, "B 2p": 0.18}}, "structure": {"cell": {"a": 3.028, "b": 3.182, "c": 12.459}, "sites": [["Ta", "2a", 0, 0, 0], ["Ni", "4j", 0.5, 0, 0.1879], ["B", "4i", 0, 0, 0.4261], ["B", "4j", 0.5, 0, 0.3537]], "relaxed_in": "r²SCAN", "starting_structure": "a calculated one from the Alexandria database"}, "ground_state": {"method": "r²SCAN", "program": "our DFT code", "energy_above_hull_meV_per_atom": 39, "magnetic_order": "none"}, "notes_on_the_results": {"notes": ["Within 1.5 eV of the Fermi level the density of states, per eV and atom and averaged over about 0.1 eV, is highest (0.70) at the lower end of that range. Within 1.5 eV of the Fermi level it is lowest (0.15) at +0.60 eV."]}, "run_times": {"this_property": ["Our DFT code, r²SCAN single point with density of states (7 atoms, 12×12×12 k-mesh, 22×22×22 k-mesh for the density of states): 23 s on 16 vCPUs (AMD EPYC)."]}}